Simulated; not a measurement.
{"formula": "Ga2Se2S", "space_group": "Cc", "property": "Seebeck coefficient against doping and temperature", "of": {"carriers": "electrons"}, "method": {"name": "Boltzmann equation at a constant relaxation time, on r²SCAN's bands with spin–orbit coupling", "program": "The DFT code and BoltzTraP2 26.3.1", "known_error": "In our only tests with gaps over 1 eV in r²SCAN, on three oxides and TiCoSb, whose gaps reach 2.2 eV, it fell short of all 14 measured coefficients, typically by a third."}, "notes": ["BoltzTraP2 interpolated the bands from 212 k-points that symmetry leaves distinct, and misses further points near the edges by about 1 meV.", "Each mass is that of one parabolic band with as many electrons and the same conductivity or Seebeck coefficient.", "The values without an axis are for grains of all orientations side by side. In so low a symmetry the axes are the conductivity's principal ones, which are found anew at each doping and temperature.", "While one sign of carrier conducts, the coefficient depends on how the relaxation time changes with energy, and not on its length. The second set of values has scattering in proportion to the density of states, which in doped crystals missed measurements by more, nearly always falling short, and sometimes had the wrong sign.", "Doping only moves the Fermi level in the static crystal's bands, which is crude at 10²¹ per cm³. Phonon drag and polarons are left out, and whether the crystal can be so doped or so heated isn't calculated.", "The remaining notes are on the crystal's structure and ground state.", "The gap in r²SCAN is typically 20 to 30% too narrow, by our tests."], "caution": "Some of these results are doubtful; see the notes after them.", "values": {"net_doping_per_cm3": [1e+18, 1e+19, 1e+20, 1e+21], "seebeck_coefficient_microvolt_per_K": {"300 K": [-303, -128, -35, null], "600 K": [-396, -207, -76, null], "900 K": [-464, -272, -132, null]}, "seebeck_coefficient_with_scattering_by_density_of_states_microvolt_per_K": {"300 K": [-251, -87, -9, null], "600 K": [-337, -152, -20, null], "900 K": [-392, -200, -43, null]}, "seebeck_coefficient_by_axis_microvolt_per_K": {"best conducting": {"300 K": [-304, -130, -38, null], "600 K": [-398, -210, -79, null], "900 K": [-466, -274, -130, null]}, "second": {"300 K": [-303, -128, -34, null], "600 K": [-394, -206, -77, null], "900 K": [-465, -274, -140, null]}, "third": {"300 K": [-301, -127, -32, null], "600 K": [-392, -204, -71, null], "900 K": [-459, -267, -127, null]}}, "conductivity_over_relaxation_time_1e18_per_ohm_m_s": {"300 K": [0.12, 1.1, 8.6, null], "600 K": [0.11, 1.1, 8.2, null], "900 K": [0.095, 0.92, 7.1, null]}, "conductivity_over_relaxation_time_by_axis_1e18_per_ohm_m_s": {"best conducting": {"300 K": [0.15, 1.4, 12, null], "600 K": [0.14, 1.4, 11, null], "900 K": [0.12, 1.2, 9.4, null]}, "second": {"300 K": [0.11, 1.0, 7.5, null], "600 K": [0.097, 0.94, 7.1, null], "900 K": [0.084, 0.82, 6.3, null]}, "third": {"300 K": [0.1, 0.96, 6.8, null], "600 K": [0.091, 0.88, 6.4, null], "900 K": [0.078, 0.75, 5.6, null]}}, "fermi_level_above_the_conduction_band_bottom_eV": {"300 K": [-0.02, 0.06, 0.29, null], "600 K": [-0.11, 0.03, 0.27, null], "900 K": [-0.22, -0.03, 0.23, null]}, "conductivity_mass_in_electron_masses": {"300 K": [0.24, 0.25, 0.33, null], "600 K": [0.26, 0.27, 0.35, null], "900 K": [0.3, 0.31, 0.4, null]}, "seebeck_mass_in_electron_masses": {"300 K": [0.22, 0.23, 0.25, null], "600 K": [0.23, 0.24, 0.28, null], "900 K": [0.26, 0.27, 0.37, null]}, "highest_power_factor_over_relaxation_time_1e10_W_per_m_K2_s": {"300 K": 3.1, "600 K": 19, "900 K": 39}, "doping_at_that_power_factor_per_cm3": {"300 K": 3e+20, "600 K": 5e+20, "900 K": 8e+20}, "seebeck_coefficient_at_that_power_factor_microvolt_per_K": {"300 K": -40, "600 K": -89, "900 K": -117}, "with_a_coefficient_of_at_least_100_microvolt_per_K": {"highest_power_factor_over_relaxation_time_1e10_W_per_m_K2_s": {"300 K": 1.9, "600 K": 5.1}, "doping_at_that_power_factor_per_cm3": {"300 K": 9e+18, "600 K": 3e+19}, "seebeck_coefficient_at_that_power_factor_microvolt_per_K": {"300 K": -136, "600 K": -133}}, "gap_of_these_bands_eV": 2.02}, "structure": {"cell": {"a": 11.625, "b": 6.636, "c": 7.375, "beta": 120.89}, "sites": [["Ga", "4a", 0, 0.0615, 0], ["Ga", "4a", 0.1574, 0.3972, 0.4925], ["Se", "4a", 0.0217, 0.4161, 0.1071], ["Se", "4a", 0.3595, 0.3997, 0.1147], ["S", "4a", 0.1965, 0.0894, 0.6265]], "relaxed_in": "r²SCAN", "starting_structure": "a calculated one from the Open Quantum Materials Database"}, "ground_state": {"method": "r²SCAN", "program": "dft", "energy_above_hull_meV_per_atom": 4, "magnetic_order": "none"}, "notes_on_the_results": {"notes": ["The bands have a gap of 2.02 eV, against a gap of 2.04 eV without spin–orbit coupling.", "Within 0.3 eV of their bottom, the conduction bands have minima at Γ (one valley).", "A null Seebeck coefficient at one doping is where the Fermi level would lie over 0.5 eV beyond the gap, which wasn't calculated.", "The highest power factor is sought among the dopings of 10¹⁷ to 10²¹ per cm³ that give the coefficient the carriers' own sign, and leave the Fermi level within 0.5 eV of the gap. At 300, 600 and 900 K it is still rising at one of those limits. At 300 and 600 K its coefficient is under 100 μV/K in size, so the carriers' own conduction of heat would leave a poor thermoelectric."]}, "run_times": {"this_property": ["r²SCAN+SOC single point with band energies, 4 runs (10 atoms, 36 k-points): from 12 s (bands at 5 k-points) to 51 s (bands at 119 k-points) on 16 vCPUs (AMD EPYC), summing to 2.0 min.", "BoltzTraP2, band interpolation and Boltzmann transport (10 atoms, 18 bands, 212 irreducible k-points): 24 s on 4 vCPUs (AMD EPYC).", "BoltzTraP2, band interpolation and search for valleys (10 atoms, 18 bands, 212 irreducible k-points): 14 s on 4 vCPUs (AMD EPYC).", "Together these used 35 vCPU-minutes."]}}